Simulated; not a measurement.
{"formula": "Hf2Pt9Ag", "space_group": "P4/mmm", "property": "electric field gradients and quadrupole couplings", "method": {"name": "r²SCAN", "program": "dft", "known_error": "In our tests on 74 crystals, 83 quadrupole couplings of various elements lay typically 10% from the measured ones, and within 25% four times in five, though small ones can be far off."}, "notes": ["Spin–orbit coupling is left out, which can move the gradients at and beside Hf and Pt. In our tests it moved some heavy elements' by next to nothing, and Bi's in Bi₂Se₃ by over half."], "caution": "Some of these results are doubtful; see the notes after them.", "structure": {"cell": {"a": 3.994, "c": 12}, "sites": [["Hf", "2g", 0, 0, 0.3283], ["Pt", "1c", 0.5, 0.5, 0], ["Pt", "2e", 0, 0.5, 0.5], ["Pt", "2h", 0.5, 0.5, 0.3351], ["Pt", "4i", 0, 0.5, 0.1696], ["Ag", "1a", 0, 0, 0]], "relaxed_in": "r²SCAN", "starting_structure": "a calculated one from the Alexandria database"}, "values": {"sites": null}, "ground_state": {"method": "r²SCAN", "program": "dft", "energy_above_hull_meV_per_atom": 8, "magnetic_order": "none"}, "notes_on_the_results": {"notes": ["The gradients are for atoms at rest. Vzz is the tensor's principal value of largest size, in 10²¹ V/m², and η its asymmetry. A site's number counts its element's sites in the structure's order. None is given as a value, since a gradient at Pt didn't settle.", "The gradient at Pt1 didn't settle, since its Vzz of about −0.48 changes by 1.13 on a coarser mesh of k-points.", "At Pt2, Vzz = −8.24 at right angles to c and η = 0.04.", "At Pt3, Vzz = −10.2 along c and η = 0.", "At Pt4, Vzz = −6.70 at right angles to c and η = 0.69. A coarser mesh of k-points changes it by 6%.", "By Löwdin's projections, Pt2's d orbitals hold 8.97 electrons, and dxy + dx²−y² − (dxz + dyz)/2 − dz² is +0.03, with z along the axis of Vzz; Pt3's d orbitals hold 8.96 electrons, and dxy + dx²−y² − (dxz + dyz)/2 − dz² is +0.01, with z along the axis of Vzz; Pt4's d orbitals hold 8.99 electrons, and dxy + dx²−y² − (dxz + dyz)/2 − dz² is +0.05, with z along the axis of Vzz. These counts move charge from anions to cations, so they compare only between sites with like neighbours, and to about 0.03 electron. A positive imbalance makes Vzz more positive, but uneven p orbitals, which aren't counted, often outweigh it.", "Vzz at other sites: Hf −1.32, Ag +2.08.", "At another element's site that isn't called unsure, a coarser mesh of k-points may change the gradient by up to a quarter, or by 0.04 × 10²¹ V/m² where it is small."]}, "run_times": {"this_property": ["r²SCAN single point with electric field gradients (12 atoms, 968 k-points, 800 eV cutoff): 42 s on 16 vCPUs (AMD EPYC).", "r²SCAN single point with electric field gradients (12 atoms, 486 k-points, 800 eV cutoff): 1.8 min on 4 vCPUs (AMD EPYC).", "r²SCAN single point (12 atoms, 486 k-points): 49 s on 4 vCPUs (AMD EPYC).", "Together these used 22 vCPU-minutes."]}}